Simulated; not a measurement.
{"case": "Ga in place of Ge or Si at the interface of Si₀.₅Ge₀.₅ on Si(001)", "method": "The results below are calculated by density functional theory, and not measured. Each follows the name of its functional. The learned potential PET-MAD relaxed 226 starting structures. From its lowest and displacements of the best, r²SCAN in our DFT code (PAW, 500 eV, Gaussian smearing of 0.1 eV) relaxed 23 to 0.02 eV/Å on a shifted 3×3 k-mesh, and gave the listed sites' values on 7×7. The cell keeps the clean superlattice's size. HSE06, also in our DFT code, ran on the whole cell at r²SCAN's structures. Its value is its difference from r²SCAN on 3×3, added to r²SCAN's. Taking that on 2×2 instead moves the energies and shifts that are given by up to 0.01 eV. Band edges are the bulk crystal's in the same functional, placed in the cell by the potential at its atoms. For the lower density, only each region's lowest site, and any undistorted rival of a distorted one, were relaxed again by r²SCAN in a wider cell, with spin where they had it and values on 4×4. The meshes leave a change of under about 0.03 eV between the densities unresolved. A site has spin only where a moment is given. Nothing has spin–orbit coupling.", "check_against_measurements": "Eight partition energies, of B, P and As between Si or Ge and SiGe and of Be and Zn at junctions on GaAs and InP, were compared with values worked out from measured concentrations, after scaling to the measured alloy where that differed. r²SCAN had the preferred side right in all eight and missed them by 0.05 eV (root mean square), and HSE06 by 0.07 eV, against 0.12 eV for guessing no preference. Arsenic was tested only against Ge, and the values on Si are means over two ordered alloys, of which that with 25% Ge gave P no preference. No measurement tested the segregation energies to the interface itself, the shifts, the offsets, any interstitial, any other dopant or host, or any other sort of junction.", "numerical_checks": "In 13 cases at such junctions, r²SCAN single points in VASP came within 0.02 eV of our DFT code's for one segregation energy each and any shift, and a finer k-mesh moved those by up to 0.02 eV. A longer search found no lower site for that energy. In eight more, with Li, Na, Cu, Br, Tl, Pb, Sc and Cd, r²SCAN in VASP came within 0.03 eV.", "limits": "This is one ordered interface at 0 K, with one dopant atom in each cell. It has no steps, dislocations, vacancies, clusters or second phases, which can dominate a real sample, and nothing tests whether so much of the dopant would dissolve.", "interface": "Calculated figures here are r²SCAN's, unless another method is named. The cell is a coherent (001) superlattice of 27 Å of Si and 28 Å of Si₀.₅Ge₀.₅, in the diamond structure, at r²SCAN's lattice constant of Si (a = 5.444 Å). The Si₀.₅Ge₀.₅ is compressed by 1.9% in the plane. The Si₀.₅Ge₀.₅ is an ordered stand-in for the random alloy, in which every atom has two Ge and two Si neighbours. The atoms and the period were relaxed in r²SCAN from the ideal lattice's sites. No intermixed or stepped interface was tried, and there are no dislocations.", "definitions": "The segregation energy is that of the cell with Ga on the lowest site found at the interface, less that with it on the lowest found in one side's interior, both in place of Ge or Si. It is negative where the dopant prefers the interface, which reaches from about 3.6 Å under the boundary to 2.8 Å over it. The boundary is the height at which Si, below, meets Si₀.₅Ge₀.₅. The energies in sites count from that lowest site at the interface. Every cell is neutral and has one dopant, so in an interior too the dopants form a sheet. Its carriers can pass to the other side, 1 to 2 nm away, so that reference isn't a bulk crystal's at a set Fermi level. The shift is the rise that the dopant gives to the bands of Si₀.₅Ge₀.₅ against those of Si, from the electrostatic potential at each side's deep atoms, followed along its slope to the boundary. Only one of the cell's two interfaces is doped. An offset is the edge of Si₀.₅Ge₀.₅ less that of Si. Ga was also tried as an interstitial, with DFT only where the potential put that near the lowest. Sites that replace different atoms are compared at the chemical potentials that the crystals Si and SiGe set.", "warnings": ["The alloy is one ordered arrangement. In r²SCAN two such alloys on Si departed from a steady trend with Ge by about 0.1 eV in the conduction offset and 0.06 eV in donors' energies, so smaller values needn't have a random alloy's sign."], "dopant_density_in_1e14_per_cm2": 1.69, "segregation_energy_eV": {"from the interior of Si": {"r2SCAN": -0.28, "HSE06": -0.31}, "from the interior of Si₀.₅Ge₀.₅": {"r2SCAN": 0.06, "HSE06": 0.06}}, "band_offset_shift_eV": {"r2SCAN": null, "HSE06": null}, "lowest_site_at_the_interface": {"relaxed_in": "r2SCAN", "place": "the second atomic layer of Si₀.₅Ge₀.₅", "sort": "in place of Si", "height_over_the_boundary_A": 2.1, "neighbours": "2 Si at 2.37 Å and 2 Ge at 2.40 to 2.41 Å", "replaces_atom": 87}, "partition_energy_eV": {"inside Si₀.₅Ge₀.₅ less inside Si": {"r2SCAN": -0.34, "HSE06": -0.38}}, "band_offsets_eV": {"r2SCAN": {"clean": {"valence": 0.33, "conduction": 0.1}}, "HSE06": {"clean": {"valence": 0.38, "conduction": 0.08}}}, "at_a_lower_density_in_r2SCAN": {"dopant_density_in_1e14_per_cm2": 0.84, "segregation_energy_eV": {"from the interior of Si": -0.24, "from the interior of Si₀.₅Ge₀.₅": 0.08}, "band_offset_shift_eV": null, "neighbours_at_the_interface": "2 Si at 2.37 Å and 2 Ge at 2.41 Å"}, "sites": [{"relaxed_in": "r2SCAN", "place": "the interior of Si", "sort": "in place of Si", "height_over_the_boundary_A": -14.3, "neighbours": "4 Si at 2.38 Å", "replaces_atom": 37, "counts_as_the_interface": false, "energy_eV": {"r2SCAN": 0.28, "HSE06": 0.31}}, {"relaxed_in": "r2SCAN", "place": "the sixth atomic layer of Si", "sort": "in place of Si", "height_over_the_boundary_A": -7.5, "neighbours": "4 Si at 2.37 to 2.38 Å", "replaces_atom": 57, "counts_as_the_interface": false, "energy_eV": {"r2SCAN": 0.27}}, {"relaxed_in": "r2SCAN", "place": "the third atomic layer of Si", "sort": "in place of Si", "height_over_the_boundary_A": -3.4, "neighbours": "4 Si at 2.37 to 2.38 Å", "replaces_atom": 71, "counts_as_the_interface": true, "energy_eV": {"r2SCAN": 0.21}, "band_offset_shift_eV": {"r2SCAN": null}}, {"relaxed_in": "r2SCAN", "place": "the first atomic layer of Si", "sort": "in place of Si", "height_over_the_boundary_A": -0.7, "neighbours": "3 Si at 2.37 to 2.38 Å and 1 Ge at 2.42 Å", "replaces_atom": 77, "counts_as_the_interface": true, "energy_eV": {"r2SCAN": 0.11}, "band_offset_shift_eV": {"r2SCAN": null}}, {"relaxed_in": "r2SCAN", "place": "the first atomic layer of Si₀.₅Ge₀.₅", "sort": "in place of Si", "height_over_the_boundary_A": 0.7, "neighbours": "3 Si at 2.36 to 2.38 Å and 1 Ge at 2.41 Å", "replaces_atom": 83, "counts_as_the_interface": true, "energy_eV": {"r2SCAN": 0.08}, "band_offset_shift_eV": {"r2SCAN": null}}, {"relaxed_in": "r2SCAN", "place": "the second atomic layer of Si₀.₅Ge₀.₅", "sort": "in place of Ge", "height_over_the_boundary_A": 2.1, "neighbours": "2 Si at 2.37 Å and 2 Ge at 2.40 to 2.41 Å", "replaces_atom": 85, "counts_as_the_interface": true, "energy_eV": {"r2SCAN": 0.05, "HSE06": 0.06}, "band_offset_shift_eV": {"r2SCAN": null, "HSE06": null}}, {"relaxed_in": "r2SCAN", "place": "the second atomic layer of Si₀.₅Ge₀.₅", "sort": "in place of Si", "height_over_the_boundary_A": 2.1, "neighbours": "2 Si at 2.37 Å and 2 Ge at 2.40 to 2.41 Å", "replaces_atom": 87, "counts_as_the_interface": true, "energy_eV": {"r2SCAN": 0.0, "HSE06": 0.0}, "band_offset_shift_eV": {"r2SCAN": null, "HSE06": null}}, {"relaxed_in": "r2SCAN", "place": "the interior of Si₀.₅Ge₀.₅", "sort": "in place of Ge", "height_over_the_boundary_A": 13.3, "neighbours": "2 Si at 2.36 to 2.37 Å and 2 Ge at 2.40 Å", "replaces_atom": 117, "counts_as_the_interface": false, "energy_eV": {"r2SCAN": 0.0}}, {"relaxed_in": "r2SCAN", "place": "the interior of Si₀.₅Ge₀.₅", "sort": "in place of Si", "height_over_the_boundary_A": 13.3, "neighbours": "2 Si at 2.37 Å and 2 Ge at 2.40 Å", "replaces_atom": 119, "counts_as_the_interface": false, "energy_eV": {"r2SCAN": -0.06, "HSE06": -0.06}}], "change_in_an_electrons_potential_energy": {"about": "In r²SCAN, with the dopant on that lowest site: the median over the other atoms in slices of 4 Å, against the deep atoms of Si.", "height_over_the_boundary_A": [-26, -22, -18, -14, -10, -6, -2, 2, 6, 11, 14, 18, 22, 26], "eV": [-0.07, -0.05, -0.03, -0.01, 0.02, 0.05, 0.13, 0.12, 0.02, -0.08, -0.1, -0.1, -0.1, -0.08]}, "why_null": ["For r²SCAN's shift, HSE06's shift, the lower density's shift and a shift in sites: the doped cell has a partly filled band or bent bands, so that the shift depends on where it's read."], "structures": {"about": "Cartesian positions in Å, both relaxed in r²SCAN. The doped one has the lowest site at the interface, and began from PET-MAD's relaxed structure. Atoms count from 1.", "cell": [[7.6995, 0.0, 0.0], [0.0, 7.6995, 0.0], [0.0, 0.0, 55.3415]], "boundary_z": 27.25, "clean": ["Si 0.008 -0.029 0.707", "Si 3.858 3.821 0.707", "Si 3.843 0.025 0.694", "Si -0.007 3.874 0.694", "Si 1.928 0.006 2.065", "Si 5.778 3.856 2.066", "Si 5.772 -0.008 2.053", "Si 1.922 3.841 2.052", "Si 1.918 1.927 3.427", "Si 5.767 5.777 3.427", "Si 1.932 5.771 3.414", "Si 5.782 1.921 3.414", "Si 3.852 1.925 4.776", "Si 0.003 5.775 4.775", "Si 3.846 5.772 4.788", "Si -0.003 1.922 4.788", "Si 0.001 -0.004 6.144", "Si 3.850 3.846 6.144", "Si 3.849 0.001 6.142", "Si -0.001 3.851 6.142", "Si 1.925 0.000 7.505", "Si 5.775 3.850 7.505", "Si 5.774 -0.003 7.503", "Si 1.924 3.847 7.503", "Si 1.923 1.924 8.866", "Si 5.773 5.774 8.866", "Si 1.926 5.773 8.864", "Si 5.775 1.923 8.864", "Si 3.850 1.924 10.226", "Si 0.000 5.773 10.226", "Si 3.849 5.773 10.227", "Si -0.001 1.924 10.227", "Si -0.001 -0.002 11.588", "Si 3.850 3.848 11.588", "Si 3.849 -0.001 11.588", "Si 0.000 3.849 11.588", "Si 1.924 -0.001 12.949", "Si 5.774 3.849 12.949", "Si 5.774 -0.001 12.949", "Si 1.925 3.848 12.949", "Si 1.925 1.923 14.311", "Si 5.774 5.773 14.311", "Si 1.924 5.774 14.310", "Si 5.774 1.924 14.310", "Si 3.849 1.923 15.672", "Si 0.000 5.773 15.672", "Si 3.849 5.774 15.672", "Si 0.000 1.924 15.672", "Si -0.001 -0.001 17.032", "Si 3.849 3.849 17.032", "Si 3.850 -0.002 17.034", "Si 0.000 3.848 17.034", "Si 1.923 -0.001 18.394", "Si 5.773 3.849 18.393", "Si 5.775 0.000 18.395", "Si 1.925 3.849 18.395", "Si 1.925 1.923 19.755", "Si 5.775 5.773 19.755", "Si 1.924 5.775 19.757", "Si 5.774 1.925 19.757", "Si 3.849 1.922 21.118", "Si -0.001 5.772 21.118", "Si 3.851 5.778 21.116", "Si 0.001 1.928 21.116", "Si -0.003 0.002 22.472", "Si 3.847 3.852 22.472", "Si 3.852 -0.001 22.485", "Si 0.003 3.849 22.485", "Si 1.917 -0.001 23.833", "Si 5.768 3.848 23.833", "Si 5.782 0.004 23.846", "Si 1.932 3.854 23.846", "Si 1.929 1.919 25.195", "Si 5.779 5.769 25.195", "Si 1.922 5.784 25.208", "Si 5.772 1.934 25.208", "Si 3.844 1.901 26.567", "Si -0.007 5.751 26.567", "Si 3.858 5.804 26.553", "Si 0.008 1.955 26.553", "Ge -0.032 0.011 27.934", "Ge 3.818 3.860 27.934", "Si 3.875 -0.005 27.949", "Si 0.025 3.845 27.950", "Ge 1.940 -0.030 29.343", "Ge 5.789 3.819 29.343", "Si 5.756 0.026 29.358", "Si 1.906 3.877 29.358", "Ge 1.954 1.942 30.748", "Ge 5.804 5.792 30.748", "Si 1.897 5.758 30.763", "Si 5.746 1.907 30.763", "Si 3.866 1.905 32.169", "Si 0.016 5.754 32.169", "Ge 3.832 5.799 32.154", "Ge -0.018 1.949 32.154", "Ge -0.024 -0.017 33.567", "Ge 3.826 3.833 33.566", "Si 3.870 0.018 33.569", "Si 0.020 3.867 33.569", "Ge 1.945 -0.023 34.973", "Ge 5.794 3.827 34.972", "Si 5.754 0.022 34.976", "Si 1.905 3.871 34.975", "Ge 1.948 1.946 36.379", "Ge 5.797 5.796 36.379", "Si 1.903 5.756 36.381", "Si 5.753 1.907 36.381", "Si 3.869 1.906 37.788", "Si 0.018 5.756 37.787", "Ge 3.828 5.797 37.785", "Ge -0.021 1.948 37.785", "Ge -0.023 -0.020 39.192", "Ge 3.827 3.830 39.192", "Si 3.869 0.020 39.192", "Si 0.019 3.870 39.192", "Ge 1.945 -0.021 40.598", "Ge 5.796 3.829 40.598", "Si 5.754 0.021 40.598", "Si 1.904 3.871 40.598", "Ge 1.945 1.948 42.004", "Ge 5.796 5.797 42.004", "Si 1.904 5.756 42.004", "Si 5.754 1.906 42.004", "Si 3.869 1.907 43.410", "Si 0.019 5.756 43.410", "Ge 3.827 5.797 43.410", "Ge -0.023 1.947 43.411", "Ge -0.022 -0.021 44.818", "Ge 3.828 3.829 44.817", "Si 3.868 0.021 44.815", "Si 0.018 3.871 44.815", "Ge 1.948 -0.020 46.224", "Ge 5.796 3.830 46.224", "Si 5.752 0.021 46.221", "Si 1.903 3.870 46.221", "Ge 1.945 1.949 47.629", "Ge 5.793 5.799 47.630", "Si 1.904 5.755 47.627", "Si 5.754 1.905 47.627", "Si 3.870 1.909 49.033", "Si 0.019 5.759 49.032", "Ge 3.825 5.792 49.036", "Ge -0.024 1.943 49.036", "Ge -0.018 -0.023 50.448", "Ge 3.832 3.826 50.448", "Si 3.865 0.022 50.433", "Si 0.016 3.872 50.433", "Ge 1.954 -0.016 51.854", "Ge 5.804 3.833 51.854", "Si 5.746 0.018 51.839", "Si 1.897 3.869 51.839", "Ge 1.939 1.957 53.259", "Ge 5.790 5.806 53.259", "Si 1.906 5.749 53.245", "Si 5.756 1.899 53.244", "Si 3.875 1.930 54.652", "Si 0.025 5.780 54.653", "Ge 3.818 5.765 54.668", "Ge -0.032 1.915 54.668"], "doped": ["Si 0.005 0.008 0.710", "Si 3.854 3.857 0.710", "Si 3.840 0.061 0.696", "Si -0.010 3.911 0.696", "Si 1.925 0.043 2.067", "Si 5.775 3.893 2.067", "Si 5.769 0.028 2.054", "Si 1.919 3.878 2.054", "Si 1.914 1.964 3.428", "Si 5.764 5.813 3.428", "Si 1.929 5.807 3.415", "Si 5.778 1.958 3.415", "Si 3.849 1.962 4.775", "Si -0.001 5.812 4.775", "Si 3.843 5.809 4.788", "Si -0.007 1.960 4.788", "Si -0.002 0.033 6.143", "Si 3.847 3.883 6.143", "Si 3.845 0.039 6.141", "Si -0.004 3.888 6.141", "Si 1.922 0.037 7.503", "Si 5.772 3.887 7.503", "Si 5.771 0.035 7.501", "Si 1.921 3.885 7.501", "Si 1.920 1.961 8.864", "Si 5.770 5.811 8.863", "Si 1.923 5.810 8.862", "Si 5.772 1.960 8.861", "Si 3.847 1.961 10.222", "Si -0.003 5.811 10.222", "Si 3.846 5.811 10.224", "Si -0.004 1.961 10.224", "Si -0.004 0.036 11.584", "Si 3.847 3.886 11.583", "Si 3.846 0.037 11.584", "Si -0.004 3.886 11.583", "Si 1.921 0.037 12.944", "Si 5.771 3.886 12.944", "Si 5.771 0.036 12.944", "Si 1.921 3.886 12.943", "Si 1.921 1.962 14.304", "Si 5.771 5.811 14.305", "Si 1.921 5.810 14.303", "Si 5.771 1.961 14.305", "Si 3.845 1.962 15.665", "Si -0.003 5.810 15.665", "Si 3.845 5.811 15.664", "Si -0.003 1.962 15.665", "Si -0.003 0.036 17.023", "Si 3.845 3.886 17.026", "Si 3.845 0.036 17.024", "Si -0.003 3.886 17.027", "Si 1.920 0.036 18.386", "Si 5.770 3.886 18.385", "Si 5.771 0.037 18.381", "Si 1.922 3.886 18.389", "Si 1.921 1.959 19.748", "Si 5.770 5.813 19.742", "Si 1.920 5.812 19.749", "Si 5.770 1.959 19.743", "Si 3.848 1.955 21.107", "Si -0.008 5.811 21.106", "Si 3.849 5.816 21.105", "Si -0.006 1.960 21.104", "Si -0.008 0.037 22.465", "Si 3.850 3.886 22.454", "Si 3.850 0.035 22.477", "Si -0.010 3.885 22.464", "Si 1.914 0.033 23.825", "Si 5.764 3.882 23.825", "Si 5.777 0.038 23.842", "Si 1.925 3.888 23.806", "Si 1.922 1.971 25.165", "Si 5.774 5.801 25.191", "Si 1.917 5.799 25.176", "Si 5.768 1.969 25.204", "Si 3.824 1.937 26.547", "Si 0.003 5.785 26.550", "Si 3.839 5.836 26.535", "Si 0.015 1.983 26.540", "Ge -0.040 0.039 27.908", "Ge 3.825 3.893 27.931", "Si 3.856 0.028 27.909", "Si 0.018 3.877 27.943", "Ge 1.932 0.002 29.310", "Ge 5.791 3.859 29.360", "Ga 5.736 0.083 29.349", "Si 1.905 3.911 29.351", "Ge 1.952 1.968 30.738", "Ge 5.814 5.832 30.760", "Si 1.899 5.798 30.755", "Si 5.743 1.961 30.794", "Si 3.860 1.959 32.178", "Si 0.017 5.775 32.174", "Ge 3.839 5.823 32.154", "Ge -0.017 2.003 32.163", "Ge -0.024 0.020 33.560", "Ge 3.802 3.874 33.591", "Si 3.866 0.053 33.564", "Si 0.038 3.906 33.596", "Ge 1.942 0.013 34.973", "Ge 5.790 3.865 34.973", "Si 5.753 0.059 34.970", "Si 1.902 3.912 35.014", "Ge 1.946 1.974 36.393", "Ge 5.795 5.835 36.380", "Si 1.901 5.803 36.400", "Si 5.750 1.942 36.382", "Si 3.870 1.939 37.794", "Si 0.012 5.797 37.796", "Ge 3.831 5.838 37.793", "Ge -0.027 1.982 37.791", "Ge -0.029 0.018 39.202", "Ge 3.826 3.866 39.195", "Si 3.870 0.058 39.203", "Si 0.016 3.907 39.196", "Ge 1.943 0.016 40.603", "Ge 5.793 3.865 40.603", "Si 5.751 0.058 40.610", "Si 1.901 3.907 40.600", "Ge 1.943 1.985 42.008", "Ge 5.793 5.832 42.011", "Si 1.901 5.792 42.008", "Si 5.751 1.945 42.012", "Si 3.865 1.944 43.416", "Si 0.017 5.792 43.415", "Ge 3.824 5.832 43.415", "Ge -0.025 1.984 43.416", "Ge -0.025 0.015 44.822", "Ge 3.824 3.866 44.823", "Si 3.865 0.057 44.819", "Si 0.016 3.907 44.821", "Ge 1.944 0.016 46.228", "Ge 5.793 3.866 46.228", "Si 5.749 0.056 46.225", "Si 1.900 3.906 46.227", "Ge 1.941 1.985 47.635", "Ge 5.791 5.835 47.634", "Si 1.901 5.791 47.632", "Si 5.751 1.941 47.631", "Si 3.866 1.945 49.037", "Si 0.016 5.795 49.037", "Ge 3.822 5.829 49.040", "Ge -0.028 1.979 49.040", "Ge -0.022 0.013 50.452", "Ge 3.828 3.863 50.452", "Si 3.862 0.058 50.437", "Si 0.012 3.907 50.437", "Ge 1.951 0.020 51.858", "Ge 5.800 3.870 51.858", "Si 5.743 0.054 51.843", "Si 1.893 3.904 51.843", "Ge 1.936 1.992 53.263", "Ge 5.786 5.842 53.263", "Si 1.903 5.785 53.248", "Si 5.753 1.935 53.248", "Si 3.872 1.967 54.656", "Si 0.022 5.817 54.656", "Ge 3.814 5.801 54.671", "Ge -0.035 1.952 54.671"]}, "run_times": ["r²SCAN relaxation in our DFT code, 28 runs (160 to 320 atoms): 76 to 333 s each on 16 vCPUs (AMD EPYC).", "search of the dopant's sites with the learned potential PET-MAD (160 atoms): 375 s on 16 vCPUs (AMD EPYC).", "r²SCAN single point in our DFT code, 31 runs (2 to 160 atoms): 4 to 471 s each on 16 vCPUs (AMD EPYC).", "HSE06 single point in our DFT code, 5 runs (160 atoms): 142 to 185 s each on 32 vCPUs (AMD EPYC).", "HSE06 single point in our DFT code, 7 runs (2 to 160 atoms): 7 to 158 s each on 16 vCPUs (AMD EPYC).", "r²SCAN single point in our DFT code, 4 runs (320 atoms): 284 to 382 s each on 32 vCPUs (AMD EPYC).", "r²SCAN band edges of a bulk crystal in our DFT code, 4 runs (2 to 8 atoms): 4 to 14 s each on 16 vCPUs (AMD EPYC).", "HSE06 band edges of a bulk crystal in our DFT code, 2 runs (2 to 8 atoms): 6 to 22 s each on 16 vCPUs (AMD EPYC)."]}